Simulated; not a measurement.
{"formula": "ZnV2O6", "space_group": "C2/m", "property": "point defect", "of": {"defect": "interstitial O"}, "method": {"name": "r²SCAN supercell at one k-point, searched from several starting structures in PBEsol, corrected for its size, and set against HSE06's band edges", "program": "VASP 6.6.1, with our DFT code for the band edges and the permittivity, and pydefect 0.10.1 for the correction", "known_error": "This sort of defect wasn't checked systematically, but donors' levels deeper than 0.1 eV were 0.4 eV from measured ones on average, and anion vacancies' 0.6 eV; formation energies were 0.5 eV off for Schottky and Frenkel pairs, nearly all in halides, and a like calculation of neutral oxygen vacancies was 0.8 eV off."}, "notes": ["Charges from +4 to −2 were calculated, in a supercell of 72 atoms whose images lie 9.6 Å apart. There, at one mean-value k-point, away from Γ, VASP relaxed 23 defect structures with PBEsol, and then, with r²SCAN, the best at each charge that the defect held. A relaxation stops, often at its first step in the second functional, once it is predicted to gain under 4 meV more in the first or 8 meV in the second, and that gain is counted. One that runs out of steps may have up to 50 meV left. The size correction (after Kumagai and Oba) uses a static permittivity of 10 to 27 by axis.", "The remaining notes are on the crystal's structure and ground state.", "A measured crystal that otherwise matches it is reported with a distortion to a lower symmetry, which the calculated one lacks.", "In our tests on thirteen oxides of pentavalent V, the gap in r²SCAN was from 13% narrower than the measured one to 30% wider, and more often wider."], "caution": "Some of these results are doubtful; see the notes after them.", "structure": {"cell": {"a": 9.265, "b": 3.477, "c": 6.633, "beta": 110.34}, "sites": [["Zn", "2a", 0, 0, 0], ["V", "4i", 0.1958, 0, 0.6607], ["O", "4i", 0.0379, 0, 0.7276], ["O", "4i", 0.3059, 0, 0.4325], ["O", "4i", 0.3458, 0, 0.8888]], "relaxed_in": "r²SCAN", "starting_structure": "a measured one from the Crystallography Open Database"}, "values": {"host_band_gap_eV": 3.82, "stable_charges": null, "transition_levels": [{"charges": "+4/+3", "above_valence_band_eV": 0.14, "below_conduction_band_eV": 3.68}, {"charges": "+3/+2", "above_valence_band_eV": null, "below_conduction_band_eV": null}, {"charges": "+2/+1", "above_valence_band_eV": null, "below_conduction_band_eV": null}, {"charges": "+1/0", "above_valence_band_eV": 1.37, "below_conduction_band_eV": 2.44}, {"charges": "0/-2", "above_valence_band_eV": 2.67, "below_conduction_band_eV": 1.15}], "formation_energy_with_fermi_level_at_valence_band_top_eV": {"+4": -0.88, "+3": -0.74, "+2": null, "+1": 1.1, "0": 2.48, "-1": 5.77, "-2": 7.81}, "formation_energy_with_fermi_level_in_mid_gap_eV": 2.48, "growth_for_these_energies": {"favours_the_defect": "most", "chemical_potentials_from_elements_at_0_K_eV": {"O": -1.1}, "in_equilibrium_with": ["O₂ gas at 1000 K and 1 bar"]}, "opposite_growth": {"chemical_potentials_from_elements_at_0_K_eV": {"O": -1.38}, "in_equilibrium_with": ["solid Zn₂V₂O₇ from the Materials Project", "solid V₆O₁₃ from the Materials Project"], "adds_to_formation_energy_eV": 0.27}, "unpaired_electrons": {"+4": 0, "+3": 1, "+2": 0, "+1": 1, "0": 0, "-2": 0}, "capture_of_a_carrier": {"charge_before": 1, "captures": "electron", "zero_phonon_line_eV": 2.44, "relaxation_energy_eV": 1.12, "mean_phonon_energy_meV": 81, "huang_rhys_factor": 13.8, "classical_barrier_to_nonradiative_capture_eV": 0.39, "emission_peak_if_radiative_eV": 1.32, "emission_width_at_300_K_eV": 0.74}}, "ground_state": {"method": "r²SCAN", "program": "our DFT code", "energy_above_hull_meV_per_atom": 4, "magnetic_order": "none"}, "notes_on_the_results": {"notes": ["Aligned by the mean electrostatic potential, HSE06's valence-band top lies 0.71 eV below r²SCAN's, and its conduction-band bottom 0.53 eV above r²SCAN's, whose gap is 2.58 eV with the supercell's settings. Unless it is said below, a deep level stays put while those edges move, so its depth changes by that edge's shift.", "The level (0/−2) takes more than one electron at once (negative U), and there the charge −1 lies 0.62 eV higher.", "At a charge of −2, it has 2 V at 1.88 Å, 1 Zn at 1.95 Å and 2 O at 2.19 to 2.28 Å. At a charge of 0, it has 1 O at 1.45 Å, and one O atom has moved 0.8 Å away from it. At a charge of +1, with one unpaired electron and 80% of the atoms' spin on two O, it has 1 O at 1.30 Å. At a charge of +3, with one unpaired electron and 79% of the atoms' spin on two O, it has 2 O at 1.33 to 1.38 Å, and one O atom has moved 0.9 Å towards it. At a charge of +4, it has 2 O at 1.29 Å, and 2 V atoms have moved 0.8 Å away from it.", "At a charge of +2 it or the atoms near it can rearrange, but the best such structure that was found misses being stable by 0.31 eV where it comes nearest: it has 1 O at 1.28 Å, and one V atom has moved 0.7 Å away from it.", "These energies put the crystal 4 meV per atom above its competing phases of other formulas, which is within the functional's error, so it is taken as level with them, which narrows the chemical potentials' range or fixes them. From its element at 0 K, whatever else that would form, it costs 1.10 eV less.", "At a charge of +1 the defect can capture an electron from the conduction-band bottom, which frees 2.44 eV. The atoms then move, by 2.9 amu^½ Å in mass-weighted distance, and give 1.12 eV to phonons, so the emission peaks at 1.32 eV. Of that relaxation, 0.26 eV is the correction for the cell's size, mostly for the ions' polarisation beyond it. The motion and its forces are only those within the cell. By the forces that set off that motion, the phonons' mean energy is 81 meV, and so the Huang–Rhys factor is 14. That makes the band 0.71 eV wide at half its height in the cold, and 0.74 eV at 300 K. The two states' parabolas cross 0.39 eV up, which is the classical barrier to capture without light. Any error in HSE06's gap passes into these energies. Stiff modes rule the phonons' mean energy, so the Huang–Rhys factor is a lower bound. The electron is taken from its band's edge, though by this method it first traps itself in this crystal, by 0.42 eV, which would lower the zero-phonon line by as much. In our tests in GaN, this method's emission peaks were 0.15 to 0.9 eV too low.", "That near the valence-band top, and at so high a charge, (+4/+3) may not lie in the gap at all, given the error of the correction for the cell's size.", "The closed shell at a charge of +2 came out unstable beside a stable open one, from whose structure it wasn't started. So a lower form or spin of it may have been missed, and its energy and levels aren't settled.", "These numbers aren't settled, and are only for information. The charges that came out stable are +4, +3, +1, 0 and −2. With the Fermi level at the valence-band top, the formation energy came out at 0.49 eV at a charge of +2. Counted from the valence-band top, the runs put the level (+3/+1) at 0.93 eV.", "O₂ is taken as no richer than at 1000 K and 1 bar, and all else is at 0 K. With the Fermi level less than 0.25 eV above the valence-band top its energy is below zero, so it would form until it had pushed the Fermi level back.", "The level (+4/+3) lies inside r²SCAN's own valence band, and would leave the gap if it moved with that edge to HSE06's. Each charge's spin was chosen in PBEsol, at a k-point that splits degenerate levels, so a higher one may be the true one. Only its likeliest places were calculated, so a lower one may have been missed. Only the nearest neighbours are listed, so longer bonds may be left out. In such a compound of V, HSE06's gap may be too wide as well as too narrow, and the levels' depths err with it. The edges' error also passes into the formation energies of charged states, and of those with a shallow or localised carrier.", "The remaining notes are on the crystal's structure and ground state.", "The crystal's relaxation began in space group C2 with 9 atoms in the primitive cell, and ended within 0.03 Å of the higher symmetry of space group C2/m."]}, "run_times": {"this_property": ["Our DFT code, r²SCAN single point (9 atoms, 108 k-points): 6 s on 4 vCPUs (AMD EPYC).", "Our DFT code, HSE06 single point with band energies (9 atoms, 108 k-points, bands at 5 k-points): 45 s on 16 vCPUs (AMD EPYC).", "Our DFT code, r²SCAN single point with band energies (9 atoms, 240 k-points, bands at 4 k-points): 20 s on 4 vCPUs (Intel Xeon).", "Our DFT code, r²SCAN DFPT Γ-point phonons, permittivity and Born charges with their ground state (9 atoms, 144 k-points, further k-points of its own for the field's response): 17 s on 16 vCPUs (AMD EPYC).", "pydefect, finite-size charge corrections, 34 runs: 2 to 4 s each on 4 vCPUs, summing to 84 s.", "Its runs, timed or not, include those on the perfect crystal, and any on an element, but not those behind its hull of competing phases."]}}